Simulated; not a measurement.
{"formula": "La6TcI10", "space_group": "P-1", "property": "electric field gradients and quadrupole couplings", "method": {"name": "r²SCAN+rVV10", "program": "dft", "known_error": "In our tests on 74 crystals, none a known magnet or with a U, 83 quadrupole couplings lay typically 10% from the measured ones, but small ones can be far off, and in four salts with nearly degenerate d orbitals Fe's Mössbauer splittings were mostly 1.6 to 3 times too large."}, "notes": ["The gradients are for atoms at rest. Vzz is the tensor's principal value of largest size. A coupling is the size of eQVzz/h, for the isotope's tabulated quadrupole moment Q (Stone, IAEA, INDC(NDS)-0833, 2021). A site's number counts its element's sites in the structure's order.", "Spin–orbit coupling is left out, which can move the gradients at and beside I. In our tests it moved some heavy elements' by next to nothing, and Bi's in Bi₂Se₃ by over half.", "The gradients are those of the magnetic state, whose order, uneven filling of the orbitals or slight distortion can give a site a gradient or an asymmetry that the structure's symmetry forbids. Where it makes a site's atoms differ, the largest is given. An NQR line leaves out the hyperfine field of that order, which would split it.", "The remaining notes are on the crystal's structure and ground state.", "r²SCAN+rVV10 can choose the wrong magnetic order, or give one to a crystal that really has none."], "caution": "Some of these results are doubtful; see the notes after them.", "values": {"sites": {"La1": {"Vzz_1e21_V_per_m2": 2.39, "asymmetry": 0.44, "isotope": "139La", "quadrupole_coupling_size_MHz": 11.9, "highest_NQR_line_MHz": 2.51}, "La2": {"Vzz_1e21_V_per_m2": 3.37, "asymmetry": 0.29, "isotope": "139La", "quadrupole_coupling_size_MHz": 16.8, "highest_NQR_line_MHz": 3.57}, "La3": {"Vzz_1e21_V_per_m2": 3.97, "asymmetry": 0.84, "isotope": "139La", "quadrupole_coupling_size_MHz": 19.8, "highest_NQR_line_MHz": 3.92}, "Tc": {"Vzz_1e21_V_per_m2": 1.23, "asymmetry": 1.0, "isotope": "99Tc", "quadrupole_coupling_size_MHz": 3.83, "highest_NQR_line_MHz": 0.584}, "I1": {"Vzz_1e21_V_per_m2": -13.0, "asymmetry": 0.93, "Vzz_axis": "at 88° to its shortest bond (to La)", "isotope": "127I", "quadrupole_coupling_size_MHz": 216, "highest_NQR_line_MHz": 57.8}, "I2": {"Vzz_1e21_V_per_m2": 3.48, "asymmetry": 0.91, "Vzz_axis": "at 68° to its shortest bond (to La)", "isotope": "127I", "quadrupole_coupling_size_MHz": 57.8, "highest_NQR_line_MHz": 15.5}, "I3": {"Vzz_1e21_V_per_m2": -13.4, "asymmetry": 0.87, "Vzz_axis": "at 87° to its shortest bond (to La)", "isotope": "127I", "quadrupole_coupling_size_MHz": 223, "highest_NQR_line_MHz": 60.3}, "I4": {"Vzz_1e21_V_per_m2": -6.46, "asymmetry": 0.47, "Vzz_axis": "at 90° to its shortest bond (to La)", "isotope": "127I", "quadrupole_coupling_size_MHz": 107, "highest_NQR_line_MHz": 31.0}, "I5": {"Vzz_1e21_V_per_m2": 6.92, "asymmetry": 0.35, "Vzz_axis": "at 13° to its shortest bond (to La)", "isotope": "127I", "quadrupole_coupling_size_MHz": 115, "highest_NQR_line_MHz": 33.8}}}, "structure": {"cell": {"a": 8.004, "b": 9.991, "c": 10.017, "alpha": 108.56, "beta": 106.17, "gamma": 97.52}, "sites": [["La", "2i", 0.0231, 0.9086, 0.7053], ["La", "2i", 0.1145, 0.7537, 0.037], ["La", "2i", 0.3617, 0.1741, 0.1348], ["Tc", "1a", 0, 0, 0], ["I", "2i", 0.0904, 0.8146, 0.3691], ["I", "2i", 0.1967, 0.6346, 0.7248], ["I", "2i", 0.277, 0.4665, 0.0885], ["I", "2i", 0.3764, 0.2794, 0.4719], ["I", "2i", 0.4491, 0.0924, 0.8125]], "relaxed_in": "r²SCAN+rVV10", "starting_structure": "a guess, made by putting other elements into another crystal's structure, and relaxing or resizing it with learned potentials"}, "ground_state": {"method": "r²SCAN+rVV10", "program": "dft", "energy_above_hull_meV_per_atom": 4, "magnetic_order": "antiferromagnetic"}, "notes_on_the_results": {"notes": ["By Löwdin's projections, I1's p orbital along the axis of Vzz holds 1.86 electrons, and the two across it 1.73 each on average; I3's p orbital along the axis of Vzz holds 1.86 electrons, and the two across it 1.73 each on average; I5's p orbital along the axis of Vzz holds 1.71 electrons, and the two across it 1.78 each on average. These counts move charge from anions to cations, so they compare only between sites with like neighbours, and to about 0.03 electron. In our tests an imbalance of under 0.2 electron followed the gradient poorly.", "Where the asymmetry is near 1, Vzz's sign and axis say little.", "The remaining notes are on the crystal's structure and ground state.", "The crystal's relaxation began in space group P1 with 17 atoms in the primitive cell, and ended within 0.03 Å of the higher symmetry of space group P-1.", "Where a spin is spread over several atoms, as here, the gap in r²SCAN+rVV10 was typically about half of HSE06's in our tests."]}, "run_times": {"this_property": ["r²SCAN+rVV10 single point with electric field gradients (34 atoms, 40 k-points, spin-polarised): 14 min on 16 vCPUs (Intel Xeon).", "r²SCAN+rVV10 single point (34 atoms, 40 k-points, spin-polarised): 18 min on 16 vCPUs (Intel Xeon).", "Together these used 8.4 vCPU-hours."]}}